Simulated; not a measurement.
{"formula": "AuBr2Cl", "space_group": "P2_1/c", "property": "orbital make-up of the electronic states", "method": {"name": "r²SCAN+rVV10, with Löwdin's projections of the states", "program": "our DFT code", "known_error": "In our tests on 61 crystals, our DFT code and VASP agreed within 0.05 eV on a centre and 1 point on a share nine times in ten, but another choice of orbitals often changes a share by 10 to 60% of itself, and typically moves a centre by 0.1 eV, or by 0.3 for an early metal's d and 0.7 for a metal's p."}, "notes": ["Our DFT code projects the states on free atoms' orbitals, made orthogonal by Löwdin's method, and our own script averages over energy, so counts and shares are approximate.", "A shell's centre is the mean energy of the middle 80% of its filled states, over all its element's atoms, and its marks are the means around their 10% and 90% points. Its count includes its share of the bonds, so a formally empty shell has one too.", "Energies are from the valence-band top, and states are counted down to −12 eV, or −17 for Br 4p and Cl 3p. A shell may have gaps between its marks, so its centre is a mean and needn't be a level. Weight in a distant band can pull a mark far out, and the centre too.", "The shares of the highest filled and the lowest empty state are means over any states that are degenerate with them. Those within 0.3 eV can differ, since a flatter band nearby can outweigh that state.", "The rest of the states lies in shells that aren't named, such as most elements' outer s, or in no orbital, as between the atoms. Most metals' empty p shells aren't projected on, so their neighbours' counts and shares take in part of that weight.", "These states are calculated without spin–orbit coupling, which would split Au 5d and Br 4p."], "caution": "The crystal's structure or ground state is in some doubt; see the notes after the results.", "structure": {"cell": {"a": 6.303, "b": 6.347, "c": 12.411, "beta": 110.11}, "sites": [["Au", "4e", 0.1678, 0.0246, 0.4091], ["Br", "4e", 0.1177, 0.2284, 0.5687], ["Br", "4e", 0.4346, 0.2152, 0.8936], ["Cl", "4e", 0.2229, 0.6708, 0.7664]], "relaxed_in": "r²SCAN+rVV10", "starting_structure": "a calculated one from the Open Quantum Materials Database"}, "values": {"filled_shells": {"Au 5d": {"electrons_per_atom": 9.1, "centre_eV": -3.93, "lower_mark_eV": -5.8, "upper_mark_eV": -1.5}, "Br 4p": {"electrons_per_atom": 5.2, "centre_eV": -2.05, "lower_mark_eV": -5.3, "upper_mark_eV": -0.2}, "Cl 3p": {"electrons_per_atom": 5.4, "centre_eV": -1.81, "lower_mark_eV": -4.7, "upper_mark_eV": -0.5}}, "shares_within_0.3_eV_of_the_valence_band_top_percent": {"Br 4p": 75, "Cl 3p": 15, "Au 5d": 9, "the rest": 1}, "shares_within_0.3_eV_of_the_conduction_band_bottom_percent": {"Br 4p": 50, "Au 5d": 29, "Cl 3p": 18, "the rest": 4}, "shares_of_the_highest_filled_state_percent": {"Br 4p": 90, "Au 5d": 6, "Cl 3p": 4, "the rest": 1}, "shares_of_the_lowest_empty_state_percent": {"Br 4p": 52, "Au 5d": 28, "Cl 3p": 16, "the rest": 4}}, "ground_state": {"method": "r²SCAN+rVV10", "program": "our DFT code", "energy_above_hull_meV_per_atom": 8, "magnetic_order": "none"}, "notes_on_the_results": {"notes": ["The remaining notes are on the crystal's structure and ground state.", "The crystal's relaxation moved far from the starting structure.", "In our tests on crystals of molecules, so narrow a gap in r²SCAN+rVV10 was typically 25 to 40% narrower than HSE06's."]}, "run_times": {"this_property": ["Our DFT code, r²SCAN+rVV10 single point with density of states (16 atoms, 48 k-points, 405-point k-mesh for the density of states): 21 s on 16 vCPUs (AMD EPYC)."]}}